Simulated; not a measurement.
{"formula": "Gd3Mg3CuIn2", "space_group": "P-62m", "property": "relaxed structure and formation energy", "method": {"name": "r²SCAN", "program": "dft", "known_error": "On alloys and other crystals with few anions or none in our tests, it missed measured formation enthalpies by 0.05 eV per atom and volumes by 1.5% on average. Its competing phases and elements may have used any of our builds. Put on one zero, their energies agreed within 0.13 meV per atom in nine of ten, but about one magnetic run in fifty ended in another state."}, "notes": ["A learned potential took the relaxation's first steps, and DFT finished it. No distortion of lower symmetry was looked for, except any that an order of spins or orbitals brings, so the crystal may be unstable against one.", "The hull is built from a list of measured and predicted phases of these elements, in the same method. Most of those were relaxed by a learned potential and then loosely by DFT, which in a few left the potential's cell as it was.", "In our tests the cohesive energies of 22 transition metals missed by 0.4 eV per atom on average, and a compound carries its elements' errors in proportion.", "The states at the Fermi level are averaged over about 0.1 eV.", "Our list of phases has no other structure of this formula, so none was compared.", "r²SCAN can choose the wrong magnetic order in a metal."], "structure": {"cell": {"a": 7.509, "c": 4.532}, "sites": [["Gd", "3f", 0.4046, 0, 0], ["Mg", "3g", 0.7669, 0, 0.5], ["Cu", "1a", 0, 0, 0], ["In", "2d", "1/3", "2/3", 0.5]], "relaxed_in": "r²SCAN", "before_relaxation": {"source": "a calculated one from the Open Quantum Materials Database", "space_group": "P-62m", "cell": {"a": 7.524, "c": 4.519}, "sites": [["Gd", "3f", 0.4043, 0, 0], ["Mg", "3g", 0.766, 0, 0.5], ["Cu", "1a", 0, 0, 0], ["In", "2d", "1/3", "2/3", 0.5]]}}, "values": {"formation_energy_eV_per_atom": -0.377, "energy_above_hull_meV_per_atom": 4, "cohesive_energy_eV_per_atom": 3.25, "band_gap_eV": 0.0, "states_at_fermi_level_per_eV_per_atom": 0.47, "unenhanced_sommerfeld_coefficient_mJ_per_K2_per_mol_of_atoms": 1.1, "density_g_per_cm3": 6.29, "volume_Å3_per_atom": 24.59, "magnetic_order": "antiferromagnetic", "kind_of_order_is_decided_in_this_method": true, "net_moment_μB_per_formula_unit": 0.0, "dimensions_of_bonding": 3, "is_polar": false, "nearest_neighbours_Å": {"Mg–Cu": 2.86, "Mg–In": 2.95, "Gd–Cu": 3.04}, "neighbours": {"Gd": "1 Cu at 3.04 Å, 4 In at 3.22 Å and 6 Mg (4 at 3.48 and 2 at 3.54 Å)", "Mg": "2 Cu at 2.86 Å, 2 In at 2.95 Å, 2 Mg at 3.03 Å and 6 Gd (4 at 3.48 and 2 at 3.54 Å)", "Cu": "6 Mg at 2.86 Å and 3 Gd at 3.04 Å", "In": "3 Mg at 2.95 Å and 6 Gd at 3.22 Å"}, "shortest_distances_of_other_pairs_Å": {"Gd–Gd": 3.95}, "lowest_mixture_of_other_formulas": [{"formula": "GdMgIn", "space_group": "P-62m", "share_of_atoms": 0.667, "formation_energy_eV_per_atom": -0.485, "structure_is_from": "the Materials Project"}, {"formula": "Gd2MgCu2", "space_group": "P4/mbm", "share_of_atoms": 0.208, "formation_energy_eV_per_atom": -0.189, "structure_is_by_analogy": true}, {"formula": "GdMg3", "space_group": "Pm-3m", "share_of_atoms": 0.083, "formation_energy_eV_per_atom": -0.118, "structure_is_by_analogy": true}, {"formula": "GdMgCu4", "space_group": "F-43m", "share_of_atoms": 0.042, "formation_energy_eV_per_atom": -0.198, "structure_is_by_analogy": true}], "energy_above_that_mixture_meV_per_atom": 4}, "notes_on_the_results": {"notes": ["The formation energy is relative to ferromagnetic hcp Gd, hcp Mg, fcc Cu and tetragonal In.", "The GdMg₃ in the mixture lies 18 meV per atom below a measured form, which is in space group Fm-3m (COD 1523327)."]}, "run_times": {"relaxation_and_ground_state": ["The learned potential PET-OMat, first guess at the structure, which DFT may not use (9 atoms): 10 s on 4 vCPUs (AMD EPYC).", "r²SCAN single point, 6 runs (spin-polarised): from 19 s (9 atoms, 45 k-points) to 59 s (9 atoms, 539 k-points) on 4 vCPUs (Intel Xeon), summing to 3.9 min.", "r²SCAN single point, 7 runs (spin-polarised): from 27 s (9 atoms, 576 k-points) to 93 s (18 atoms, 288 k-points) on 16 vCPUs, summing to 6.3 min.", "r²SCAN relaxation, 2 runs (9 atoms, spin-polarised, 4 steps): 19 s (200 k-points) and 73 s (576 k-points) on 16 vCPUs (Intel Xeon).", "r²SCAN single point with band energies (18 atoms, 288 k-points, bands at 164 k-points, spin-polarised): 6.2 min on 16 vCPUs (Intel Xeon).", "Together these used 4.0 vCPU-hours."]}}